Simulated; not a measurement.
{"series": "Capture at the levels of Sn_Ga–v_Zn in crystalline InGaZnO₄, with Ga and Zn ordered in rows", "what_changes": "the charge", "about": "These values are gathered from the members' own records, and the series may have further members that aren't given here. A pair of members is compared in the methods that have both. The methods disagree on it if two put it in opposite orders, each by more than any stated margin, and it's otherwise too close to tell if one is within that margin. Signs are counted likewise. A percentage is null where the mean size is within the margin. Agreement between methods doesn't show that they're right.", "quantities": [{"quantity": "the level above the valence band, in eV", "methods_and_checks": ["DFT, in supercells of 120 to 224 sites, with the screened hybrid HSE06, r²SCAN with 1/ε∞ of exact exchange (DD-r²SCAN), the middle-range hybrid HISS and plain r²SCAN. Each has its own band edges and its own curves, along the line between the two charges' minima. A small v is a vacancy. HSE06's levels passed their lab check, missing 55 measured ones, mostly in Si, Ge and GaN, by 0.13 eV on average (10% of the gap), while HISS's and r²SCAN's failed it. HSE06's differences within a host missed by 0.14 eV, nearly their own mean size, its only three in oxides were about 0.4 eV too shallow, and no gate oxide or silicon nitride was checked."], "members": [{"member": "(+2/+1)", "note": "+1 is never the stable charge. Its own record has further notes.", "HSE06": 1.05, "DD-r²SCAN": 1.61, "HISS": 1.58, "r²SCAN": 0.07}, {"member": "(0/-1)", "note": "0 is never the stable charge. Its own record has further notes.", "HSE06": 0.88, "DD-r²SCAN": 1.53, "HISS": 1.42, "r²SCAN": 0.23}], "agreement": {"margin": 0.03, "all methods": {"on_each_member's_sign": {"disagree": 0}, "on_each_pair's_order": {"agree": 0}}, "DD-r²SCAN against HSE06": {"on_each_member's_sign": {"disagree": 0}, "on_each_pair's_order": {"disagree": 0}, "mean_difference": 0.605, "mean_absolute_difference_as_percent_of_the_mean_size": 62.7, "mean_absolute_difference_in_changes_between_members_as_percent_of_their_mean_size": 52.9}, "HISS against HSE06": {"on_each_member's_sign": {"disagree": 0}, "on_each_pair's_order": {"disagree": 0}, "mean_difference": 0.535, "mean_absolute_difference_as_percent_of_the_mean_size": 55.4, "mean_absolute_difference_in_changes_between_members_as_percent_of_their_mean_size": 5.9}, "r²SCAN against HSE06": {"on_each_member's_sign": {"disagree": 0}, "on_each_pair's_order": {"agree": 0}, "mean_difference": -0.815, "mean_absolute_difference_as_percent_of_the_mean_size": 84.5, "mean_absolute_difference_in_changes_between_members_as_percent_of_their_mean_size": 194.1}}}, {"quantity": "the mean of the two charges' relaxation energies, in eV", "methods_and_checks": ["DFT, in supercells of 120 to 224 sites, with the screened hybrid HSE06, r²SCAN with 1/ε∞ of exact exchange (DD-r²SCAN), the middle-range hybrid HISS and plain r²SCAN. Each has its own band edges and its own curves, along the line between the two charges' minima. A small v is a vacancy. These missed their lab check: 20 in HSE06, mostly in GaN, were too large by 0.17 eV on average (53% of their mean), as an offset and not a factor, though changes within a host were good to 28%."], "members": [{"member": "(+2/+1)", "note": "+1 is never the stable charge. Its own record has further notes. r²SCAN's rests on an extended curve.", "HSE06": 1.43, "DD-r²SCAN": 1.55, "HISS": 1.64, "r²SCAN": 1.13}, {"member": "(0/-1)", "note": "0 is never the stable charge. Its own record has further notes. r²SCAN's rests on an extended curve.", "HSE06": 0.95, "DD-r²SCAN": 1.15, "HISS": 1.25, "r²SCAN": 0.39}], "agreement": {"margin": 0.03, "all methods": {"on_each_member's_sign": {"disagree": 0}, "on_each_pair's_order": {"disagree": 0}}, "DD-r²SCAN against HSE06": {"on_each_member's_sign": {"disagree": 0}, "on_each_pair's_order": {"disagree": 0}, "mean_difference": 0.16, "mean_absolute_difference_as_percent_of_the_mean_size": 13.4, "mean_absolute_difference_in_changes_between_members_as_percent_of_their_mean_size": 16.7}, "HISS against HSE06": {"on_each_member's_sign": {"disagree": 0}, "on_each_pair's_order": {"disagree": 0}, "mean_difference": 0.255, "mean_absolute_difference_as_percent_of_the_mean_size": 21.4, "mean_absolute_difference_in_changes_between_members_as_percent_of_their_mean_size": 18.8}, "r²SCAN against HSE06": {"on_each_member's_sign": {"disagree": 0}, "on_each_pair's_order": {"disagree": 0}, "mean_difference": -0.43, "mean_absolute_difference_as_percent_of_the_mean_size": 36.1, "mean_absolute_difference_in_changes_between_members_as_percent_of_their_mean_size": 54.2}}}, {"quantity": "the classical barrier to capturing an electron, in eV, where the level is in the gap and the curves give one under 2.5", "methods_and_checks": ["DFT, in supercells of 120 to 224 sites, with the screened hybrid HSE06, r²SCAN with 1/ε∞ of exact exchange (DD-r²SCAN), the middle-range hybrid HISS and plain r²SCAN. Each has its own band edges and its own curves, along the line between the two charges' minima. A small v is a vacancy. These missed their lab check: half of 16 in HSE06 were 0.12 to 2.3 eV where the measured activation energy is under 0.09, so a high one doesn't show that the real capture is slow."], "members": [{"member": "(+2/+1)", "note": "+1 is never the stable charge. Its own record has further notes. r²SCAN's rests on an extended curve.", "HSE06": 0.03, "HISS": 0.08, "r²SCAN": 0.03}, {"member": "(0/-1)", "note": "0 is never the stable charge. Its own record has further notes."}]}, {"quantity": "the classical barrier to capturing a hole, in eV, where the level is in the gap and the curves give one under 2.5", "methods_and_checks": ["DFT, in supercells of 120 to 224 sites, with the screened hybrid HSE06, r²SCAN with 1/ε∞ of exact exchange (DD-r²SCAN), the middle-range hybrid HISS and plain r²SCAN. Each has its own band edges and its own curves, along the line between the two charges' minima. A small v is a vacancy. These missed their lab check: half of 16 in HSE06 were 0.12 to 2.3 eV where the measured activation energy is under 0.09, so a high one doesn't show that the real capture is slow."], "members": [{"member": "(+2/+1)", "note": "+1 is never the stable charge. Its own record has further notes. HSE06's, DD-r²SCAN's and r²SCAN's rest on an extended curve.", "HSE06": 0.02, "DD-r²SCAN": 0.01, "HISS": 0.0}, {"member": "(0/-1)", "note": "0 is never the stable charge. Its own record has further notes. HSE06's, DD-r²SCAN's, HISS's and r²SCAN's rest on an extended curve.", "HSE06": 0.0, "DD-r²SCAN": 0.08, "HISS": 0.01, "r²SCAN": 0.01}]}]}